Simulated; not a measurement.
{"title": "Electromigration barriers: the Al vacancy on Cu2Al3(10-10)", "crystal": {"formula": "Cu2Al3", "structure": "D513", "space group": "P-3m1 (164)", "r²SCAN conventional cell's edges in Å, and its angles": [4.102, 4.102, 4.992, 90.0, 90.0, 120.0]}, "face": "An ideal cut, bare and relaxed, with no search for a reconstruction or segregation. It has Al and Cu outermost. Of this plane's 3 ideal cuts it's the lowest in r²SCAN, at the exact composition. Those cuts are all between whole layers. A face with only part of its top layer wasn't among them, and can be lower.", "method": "Plane-wave PAW DFT, in a periodic slab of 84 atoms, 8.3 Å thick, with its lowest layers held, about 15 Å of vacuum and a dipole correction, at the perfect crystal's lattice at 0 K, with no spin–orbit coupling or zero-point energy. The learned potential PET-MAD proposed the starting structures, and gives none of the values. Structures and vibrations are r²SCAN's, without spin, with 0.25 eV of Gaussian smearing and k-points about 0.26 Å⁻¹ apart. Energies are single points on an interpolated mesh that is twice as fine, extrapolated from 0.15 eV of smearing to none, each with a search for lower electronic and magnetic states at 0.31 Å⁻¹. PBEsol and RPBE take those structures, scaled to their own volumes of the crystal. The smooth cutoff's middle is 450 eV in r²SCAN and 360 eV in the others. The vibrations of form 2 were run separately, in 8 minutes on an H100, and aren't among its listed runs.", "lab_check": "This method missed its lab check. The main method differed from 11 measured barriers of a metal's own adatom, on faces of Al, Cu, Ir, Rh and W, by 22% on average (9 too high), and gave no value for 1 more. Our limit for passing is 20%. Vacancies, formation energies and compounds' faces are unchecked.", "our_tests": "In r²SCAN, on pure metals, larger slabs moved 47 defects' easiest barriers on average by 5% of their mean size (0.29 eV at most, and 8 by over 10%), their formation energies by 10% (0.22 eV, and 22), and 39 activation energies by 4% (0.28 eV, and 7). Denser k-points moved barriers and activation energies by under 1% on average, and δD's prefactor by up to twofold. Compounds' faces weren't tested so. A search can miss a lower form or route. ", "about": "As this defect travels it carries 1 Al atom the other way. A migration barrier is the highest saddle of the lowest route found on which the defect advances without end, over the lowest form that has the same atoms, which needn't lie on that route. How much it carries depends on its number too, so the activation energy adds its formation energy, with atoms taken from or given to the bulk. That is an effective energy at 300 °C, with the chemical potentials that the bulk's single defects set at the exact composition. δD is its number per area in equilibrium, with its vibrations' entropy, times its diffusion coefficient and an atom's volume, on a terrace with no steps or thermal expansion. Neither δD nor the activation energy is given where it forms for under 0.15 eV in this slab, since a face with so cheap a defect wouldn't stay as it was cut. Rates are from classical harmonic transition-state theory, with the forms in equilibrium with each other, and are poor for barriers under about 0.15 eV. All methods use r²SCAN's vibrations of all the free atoms, in which any mode under 0.6 THz counts as that, but for a saddle's unstable one. Diffusion is that of a walk on the listed hops. A hop with no prefactor of its own takes that of r²SCAN's limiting one, and a form with no vibrations of its own takes the entropy of r²SCAN's lowest. The walk's count of parallel paths can be threefold off. The temperatures stand for a working chip, an accelerated test and the hottest step in making its wiring, at zero pressure. The current's force isn't calculated here. Lengths are in Å, volumes in Å³, charges in e and moments in μB. Directions have three indices. Bader charges are rough, and are left out where the program found their basins unstable. In r²SCAN the Al vacancy on (10-10) rests at 0 K as Cu vacancy and Cu on Al's site, which is 0.59 eV lower, and its barrier counts from there.", "search": {"about": "The potential tried hops of near atoms of either element into an empty site, and of two in a chain where one alone fell back. The defect had to stay within about 5 Å across, with at most three further misplaced atoms or empty sites, and no deeper than 1.6 Å. That width left out its displaced neighbours. A second search, from another seed, went on from the first. It sought no saddle over 7 eV. r²SCAN screened the likely hops by single points, and refined the lowest routes by climbing-image elastic bands.", "on the potential": {"forms": 32, "elastic bands": 107}, "in r²SCAN": {"single points": 20, "relaxations": 5, "elastic bands": 4}}, "supercell": [[12.3051, 0.0, 0.0], [0.0, 9.9833, 0.0], [0.0, 0.0, 23.0]], "top layers of the clean face, in r²SCAN": {"Al": {"mean Bader charge": 1.26}, "Cu": {"mean Bader charge": -1.68}}, "forms, with energies over each method's lowest": [{"form": 1, "energy, eV": {"r²SCAN": 0.0, "PBEsol": 0.0, "RPBE": 0.0}, "in r²SCAN": {"parts": [{"part": "Cu vacancy", "site's depth under the top": 0.1, "neighbours": {"Al": "1 at 1.80, 1 at 2.37, 1 at 2.54, 1 at 2.59", "Cu": "1 at 2.68, 2 at 2.76"}, "neighbours in the perfect cell": {"Al": "1 at 2.36, 4 at 2.49", "Cu": "2 at 2.69"}, "neighbours' mean Bader charges": {"Al": 1.06, "Cu": -1.6}}, {"part": "Cu on Al's site", "site's depth under the top": 1.0, "neighbours": {"Al": "1 at 2.49, 1 at 2.51, 2 at 2.55, 1 at 2.75", "Cu": "1 at 2.52, 1 at 2.53, 1 at 2.54, 1 at 2.57"}, "Bader charge": -0.85}], "the parts' distances from each other, from an antisite's lattice site": [2.49], "other atoms far off any site, with that distance": [["Al", 0.66], ["Al", 0.65]], "structure": {"elements, in order": "Al18Cu12Al29Cu24", "positions": [[2.0509, 1.7482, 6.5], [0.0, 3.2434, 7.6841], [2.0509, 0.0, 8.8681], [2.0509, 6.7399, 6.5], [0.0, 8.2351, 7.6841], [2.0509, 4.9917, 8.8681], [6.1526, 1.7482, 6.5], [4.1017, 3.2434, 7.6841], [6.1526, 0.0, 8.8681], [6.1526, 6.7399, 6.5], [4.1017, 8.2351, 7.6841], [6.1526, 4.9917, 8.8681], [10.2543, 1.7482, 6.5], [8.2034, 3.2434, 7.6841], [10.2543, 0.0, 8.8681], [10.2543, 6.7399, 6.5], [8.2034, 8.2351, 7.6841], [10.2543, 4.9917, 8.8681], [2.0509, 4.1946, 6.5], [0.0, 0.797, 7.6841], [2.0509, 9.1863, 6.5], [0.0, 5.7887, 7.6841], [6.1526, 4.1946, 6.5], [4.1017, 0.797, 7.6841], [6.1526, 9.1863, 6.5], [4.1017, 5.7887, 7.6841], [10.2543, 4.1946, 6.5], [8.2034, 0.797, 7.6841], [10.2543, 9.1863, 6.5], [8.2034, 5.7887, 7.6841], [0.0044, 1.7767, 10.0369], [2.0442, 3.2074, 11.4142], [0.0678, 0.4729, 12.9335], [0.1133, 3.0343, 14.165], [0.0026, 6.7902, 10.041], [2.0507, 8.215, 11.3728], [-0.0146, 5.1548, 12.3897], [2.1109, 6.7552, 13.7651], [-0.0037, 8.1961, 14.4016], [4.082, 1.7732, 10.0403], [6.1373, 3.2274, 11.3907], [4.0754, 0.1133, 12.4757], [6.1589, 1.7476, 13.8026], [3.983, 3.1528, 14.5992], [4.1023, 6.7702, 10.0431], [6.1373, 8.2239, 11.3814], [4.1234, 5.031, 12.4453], [6.1684, 6.7422, 13.7694], [4.1177, 8.2167, 14.7622], [8.2201, 1.7684, 10.0601], [10.2846, 3.2352, 11.3676], [8.188, 0.0038, 12.459], [10.1354, 1.7522, 13.7422], [8.1884, 3.2309, 14.8826], [8.1921, 6.7706, 10.0456], [10.253, 8.2194, 11.3462], [8.1985, 4.9416, 12.4976], [10.1929, 6.7217, 13.7431], [8.2116, 8.2241, 14.8056], [0.0058, 4.2457, 10.0848], [1.999, 0.7157, 11.2255], [2.0615, 4.3518, 13.682], [2.1678, 1.7854, 13.5285], [-0.0041, 9.2727, 10.2031], [2.072, 5.7486, 11.2259], [2.1051, 9.2411, 13.678], [0.0039, 5.6928, 14.6415], [4.1062, 4.2371, 10.0997], [6.1414, 0.7642, 11.2546], [6.135, 4.2564, 13.7924], [4.0859, 0.6911, 14.7393], [4.112, 9.2396, 10.1168], [6.1662, 5.759, 11.2461], [6.1552, 9.2613, 13.7413], [4.1241, 5.6973, 14.7117], [8.1992, 4.2335, 10.1292], [10.3258, 0.7464, 11.3026], [10.268, 4.2485, 13.7638], [8.1871, 0.7089, 14.7391], [8.1902, 9.2359, 10.0996], [10.213, 5.7615, 11.2267], [10.2243, 9.2497, 13.6451], [8.1928, 5.7069, 14.7426]]}}}, {"form": 2, "energy, eV": {"r²SCAN": 0.16, "PBEsol": 0.14, "RPBE": 0.12}, "in r²SCAN": {"parts": [{"part": "Cu vacancy", "site's depth under the top": 0.1}, {"part": "Cu on Al's site", "site's depth under the top": 1.0}], "the parts' distances from each other, from an antisite's lattice site": [4.57], "other atoms far off any site, with that distance": [["Al", 0.66], ["Al", 0.62]], "its vibrations' entropy over form 1's, in k": 0.8, "its share of these defects at 300 °C": 0.08}}, {"form": 3, "energy, eV": {"r²SCAN": 0.59, "PBEsol": 0.68, "RPBE": 0.48}, "in r²SCAN": {"parts": [{"part": "Al vacancy", "site's depth under the top": 0.0}]}}, {"form": 4, "energy, eV": {"r²SCAN": 1.15, "PBEsol": 1.19, "RPBE": 0.97}, "in r²SCAN": {"parts": [{"part": "Al vacancy", "site's depth under the top": 1.0}]}}, {"form": 5, "energy, eV": {"r²SCAN": 1.76, "PBEsol": 1.82, "RPBE": 1.53}, "in r²SCAN": {"parts": [{"part": "Al vacancy", "site's depth under the top": 0.0}, {"part": "Al vacancy", "site's depth under the top": 0.0}, {"part": "Al adatom", "height over the top": 1.21, "straight beneath": "Al, 7.1 down", "neighbours": {"Cu": "2 at 2.41, 1 at 2.60", "Al": "1 at 2.79, 1 at 2.92"}}], "the parts' distances from each other": [4.99, 3.11, 3.91]}}], "hops, with energies likewise": [{"hop": 1, "from form": 3, "to form": 4, "moves": ["Al goes 2.19 Å, from Al's site to Al's site"], "saddle, eV": {"r²SCAN": 1.26, "PBEsol": 1.25, "RPBE": 1.03}, "r²SCAN Vineyard prefactor from form 1, THz": 60.0}, {"hop": 2, "from form": 3, "to form": 5, "moves": ["Al goes 3.18 Å, from Al's site to off the sites"], "saddle, eV": {"r²SCAN": 2.01, "PBEsol": 2.04, "RPBE": 1.72}, "r²SCAN Vineyard prefactor from form 1, THz": 550.0}, {"hop": 3, "from form": 3, "to form": 5, "moves": ["Al goes 3.89 Å, from Al's site to off the sites"], "saddle, eV": {"r²SCAN": 2.04, "PBEsol": 2.1, "RPBE": 1.7}, "r²SCAN Vineyard prefactor from form 1, THz": 490.0}], "directions": {"along [010]": {"the hops in one period of r²SCAN's route, each in some orientation and sense": [1, 1], "limiting hop": {"r²SCAN": 1, "PBEsol": 1, "RPBE": 1}, "migration barrier, eV": {"r²SCAN": 1.26, "PBEsol": 1.25, "RPBE": 1.03, "spread": "0.22 eV, or 19% of their mean size"}, "form 1 isn't on this route, whose barrier from its own lowest form is, in eV": {"r²SCAN": 0.67, "PBEsol": 0.58, "RPBE": 0.56}, "activation energy, with its formation, eV": {"r²SCAN": 1.68, "PBEsol": 1.59, "RPBE": 1.35, "spread": "0.34 eV, or 22% of their mean size"}, "rates": {"r²SCAN unstable mode, i THz": 2.9, "r²SCAN Vineyard prefactor from form 1, in the fixed cell, THz": 60.0, "log10 of the passages over one such saddle each way, per second, over the number of defects in the lowest form": {"100 °C": {"r²SCAN": -3.2, "PBEsol": -3.1, "RPBE": -0.2, "spread": 3.0}, "300 °C": {"r²SCAN": 2.7, "PBEsol": 2.8, "RPBE": 4.7, "spread": 2.0}, "400 °C": {"r²SCAN": 4.4, "PBEsol": 4.4, "RPBE": 6.0, "spread": 1.6}}}, "log10 of the defect's own diffusion coefficient at 300 °C, in cm²/s": {"r²SCAN": -12.7, "PBEsol": -12.7, "RPBE": -10.8}, "log10 of δD, in cm³/s": {"100 °C": {"r²SCAN": -32.4, "PBEsol": -31.2, "RPBE": -27.8, "spread": 4.6}, "300 °C": {"r²SCAN": -24.4, "PBEsol": -23.6, "RPBE": -21.4, "spread": 3.0}, "400 °C": {"r²SCAN": -22.2, "PBEsol": -21.6, "RPBE": -19.7, "spread": 2.5}}, "limiting saddle, in r²SCAN": {"moving atoms": [{"element": "Al", "off the straight line": 0.1, "neighbours": {"Cu": "1 at 2.32, 1 at 2.34", "Al": "1 at 2.90, 1 at 2.93, 1 at 3.03, 1 at 3.08"}, "Bader charge": 1.32}], "structure": {"elements, in order": "Al18Cu12Al29Cu24", "positions": [[2.0509, 1.7482, 6.5], [0.0, 3.2434, 7.6841], [2.0509, 0.0, 8.8681], [2.0509, 6.7399, 6.5], [0.0, 8.2351, 7.6841], [2.0509, 4.9917, 8.8681], [6.1526, 1.7482, 6.5], [4.1017, 3.2434, 7.6841], [6.1526, 0.0, 8.8681], [6.1526, 6.7399, 6.5], [4.1017, 8.2351, 7.6841], [6.1526, 4.9917, 8.8681], [10.2543, 1.7482, 6.5], [8.2034, 3.2434, 7.6841], [10.2543, 0.0, 8.8681], [10.2543, 6.7399, 6.5], [8.2034, 8.2351, 7.6841], [10.2543, 4.9917, 8.8681], [2.0509, 4.1946, 6.5], [0.0, 0.797, 7.6841], [2.0509, 9.1863, 6.5], [0.0, 5.7887, 7.6841], [6.1526, 4.1946, 6.5], [4.1017, 0.797, 7.6841], [6.1526, 9.1863, 6.5], [4.1017, 5.7887, 7.6841], [10.2543, 4.1946, 6.5], [8.2034, 0.797, 7.6841], [10.2543, 9.1863, 6.5], [8.2034, 5.7887, 7.6841], [0.0164, 1.7824, 10.054], [2.0798, 3.1941, 11.4577], [0.0209, 0.1016, 12.5004], [0.7742, 2.6097, 14.1288], [0.0004, 6.7718, 10.0505], [2.0455, 8.2484, 11.3907], [-0.0157, 4.8823, 12.4563], [2.0733, 6.836, 13.7558], [0.0027, 8.1672, 14.7321], [4.0897, 1.7773, 10.0604], [6.1409, 3.2325, 11.3953], [4.0739, 0.1042, 12.4942], [6.1354, 1.7516, 13.8053], [3.8797, 3.1276, 14.5092], [4.0929, 6.7738, 10.0412], [6.1406, 8.2304, 11.3803], [4.1365, 5.05, 12.4315], [6.1573, 6.746, 13.775], [4.1029, 8.2413, 14.749], [8.192, 1.7686, 10.0481], [10.243, 3.217, 11.3662], [8.2099, 0.0131, 12.4722], [10.3205, 1.7742, 13.7907], [8.2283, 3.2219, 14.7768], [8.2093, 6.7698, 10.0426], [10.269, 8.2176, 11.392], [8.1927, 5.0004, 12.4792], [10.2375, 6.7148, 13.7804], [8.1982, 8.2074, 14.7836], [0.0002, 4.2453, 10.0904], [2.0436, 0.7424, 11.2291], [2.0896, 4.4598, 13.6353], [-0.0913, 0.5478, 14.8075], [-0.0068, 9.2428, 10.1255], [2.039, 5.7639, 11.2518], [2.0439, 9.3522, 13.762], [0.0324, 5.7281, 14.6325], [4.1061, 4.2441, 10.0961], [6.145, 0.7648, 11.2688], [6.1288, 4.2607, 13.7764], [4.0803, 0.7112, 14.7607], [4.1097, 9.2377, 10.1196], [6.1669, 5.767, 11.2403], [6.1656, 9.2562, 13.7297], [4.0985, 5.733, 14.6915], [8.1994, 4.2388, 10.1217], [10.2647, 0.7521, 11.2547], [10.2503, 4.2613, 13.7021], [8.2254, 0.7275, 14.7236], [8.2067, 9.2306, 10.1183], [10.2512, 5.7489, 11.2514], [10.2385, 9.2443, 13.7491], [8.1948, 5.7055, 14.7381]]}}}, "across [010]": {"the hops in one period of r²SCAN's route, each in some orientation and sense": [3, 2], "limiting hop": {"r²SCAN": 3, "PBEsol": 3, "RPBE": 2}, "migration barrier, eV": {"r²SCAN": 2.04, "PBEsol": 2.1, "RPBE": 1.72, "spread": "0.38 eV, or 20% of their mean size"}, "form 1 isn't on this route, whose barrier from its own lowest form is, in eV": {"r²SCAN": 1.45, "PBEsol": 1.43, "RPBE": 1.24}, "activation energy, with its formation, eV": {"r²SCAN": 2.46, "PBEsol": 2.44, "RPBE": 2.03, "spread": "0.43 eV, or 19% of their mean size"}, "rates": {"r²SCAN unstable mode, i THz": 2.1, "r²SCAN Vineyard prefactor from form 1, in the fixed cell, THz": 490.0, "prefactor in a method with another limiting hop or lowest form, from r²SCAN's vibrations of those, as used, THz": {"RPBE": 550.0}, "log10 of the passages over one such saddle each way, per second, over the number of defects in the lowest form": {"100 °C": {"r²SCAN": -12.9, "PBEsol": -13.7, "RPBE": -8.5, "spread": 5.2}, "300 °C": {"r²SCAN": -3.2, "PBEsol": -3.8, "RPBE": -0.4, "spread": 3.4}, "400 °C": {"r²SCAN": -0.6, "PBEsol": -1.1, "RPBE": 1.9, "spread": 3.0}}}, "log10 of the defect's own diffusion coefficient at 300 °C, in cm²/s": {"r²SCAN": -18.1, "PBEsol": -18.6, "RPBE": -15.3}, "log10 of δD, in cm³/s": {"100 °C": {"r²SCAN": -41.4, "PBEsol": -41.0, "RPBE": -35.5, "spread": 5.9}, "300 °C": {"r²SCAN": -29.8, "PBEsol": -29.5, "RPBE": -26.0, "spread": 3.8}, "400 °C": {"r²SCAN": -26.6, "PBEsol": -26.4, "RPBE": -23.3, "spread": 3.3}}, "limiting saddle, in r²SCAN": {"moving atoms": [{"element": "Al", "off the straight line": 1.12, "neighbours": {"Cu": "1 at 2.47, 1 at 2.82, 1 at 3.09", "Al": "1 at 2.61, 1 at 2.68"}, "Bader charge": 0.55}], "structure": {"elements, in order": "Al18Cu12Al29Cu24", "positions": [[2.0509, 1.7482, 6.5], [0.0, 3.2434, 7.6841], [2.0509, 0.0, 8.8681], [2.0509, 6.7399, 6.5], [0.0, 8.2351, 7.6841], [2.0509, 4.9917, 8.8681], [6.1526, 1.7482, 6.5], [4.1017, 3.2434, 7.6841], [6.1526, 0.0, 8.8681], [6.1526, 6.7399, 6.5], [4.1017, 8.2351, 7.6841], [6.1526, 4.9917, 8.8681], [10.2543, 1.7482, 6.5], [8.2034, 3.2434, 7.6841], [10.2543, 0.0, 8.8681], [10.2543, 6.7399, 6.5], [8.2034, 8.2351, 7.6841], [10.2543, 4.9917, 8.8681], [2.0509, 4.1946, 6.5], [0.0, 0.797, 7.6841], [2.0509, 9.1863, 6.5], [0.0, 5.7887, 7.6841], [6.1526, 4.1946, 6.5], [4.1017, 0.797, 7.6841], [6.1526, 9.1863, 6.5], [4.1017, 5.7887, 7.6841], [10.2543, 4.1946, 6.5], [8.2034, 0.797, 7.6841], [10.2543, 9.1863, 6.5], [8.2034, 5.7887, 7.6841], [-0.0105, 1.7795, 10.0585], [2.0592, 3.2328, 11.3825], [-0.0016, -0.1739, 12.4592], [1.8972, 1.7814, 13.7653], [-0.0284, 6.7635, 10.0436], [2.0653, 8.2486, 11.2115], [0.0013, 4.9092, 12.5525], [2.046, 6.7765, 13.4174], [1.8525, 7.1791, 15.985], [4.1082, 1.7763, 10.0453], [6.1527, 3.2362, 11.4136], [4.0872, 0.0117, 12.469], [6.1488, 1.7605, 13.8471], [4.038, 3.241, 14.7722], [4.1421, 6.7593, 10.0337], [6.1758, 8.225, 11.4027], [4.1229, 5.0447, 12.4751], [6.1135, 6.7427, 13.829], [4.0471, 8.2171, 14.8516], [8.1976, 1.7759, 10.0475], [10.2454, 3.2414, 11.3939], [8.1856, 0.086, 12.4654], [10.4225, 1.8036, 13.7895], [8.2677, 3.2328, 14.7218], [8.2014, 6.7619, 10.0405], [10.2133, 8.2204, 11.3691], [8.2041, 5.066, 12.4662], [10.3953, 6.803, 13.7988], [8.2437, 8.2201, 14.6852], [-0.0033, 4.2458, 10.1303], [2.0232, 0.7798, 11.2744], [2.0858, 4.2806, 13.6855], [0.0073, 0.4477, 14.6795], [-0.0129, 9.2319, 10.0688], [2.0428, 5.7539, 11.1872], [2.0658, 9.2435, 13.6955], [0.1888, 5.8338, 14.7571], [4.1104, 4.232, 10.1149], [6.1355, 0.7736, 11.2798], [6.1572, 4.2704, 13.7808], [4.0205, 0.7554, 14.7059], [4.1254, 9.2312, 10.1008], [6.1603, 5.7669, 11.2614], [6.1274, 9.2605, 13.7929], [3.9558, 5.7453, 14.7702], [8.1961, 4.2351, 10.1217], [10.2738, 0.7745, 11.2689], [10.2377, 4.3269, 13.7112], [8.2879, 0.7548, 14.7179], [8.1935, 9.2327, 10.1155], [10.2741, 5.7607, 11.2594], [10.2154, 9.3015, 13.6683], [8.2634, 5.7434, 14.7153]]}}}}, "for reference, copper's vacancy on (111), calculated alike": {"migration barrier, eV": {"r²SCAN": 0.74, "PBEsol": 0.75, "RPBE": 0.63}, "activation energy, with its formation, eV": {"r²SCAN": 1.61, "PBEsol": 1.68, "RPBE": 1.35}}, "doubts": ["Some of these results are doubtful; see the notes after them."], "notes_on_the_results": {"doubts": ["On the potential it also had a lower form that was too wide, deep or tangled to be followed.", "In r²SCAN the Al adatom on (10-10) forms for under 0.15 eV, so in equilibrium this face wouldn't stay as it was cut.", "In r²SCAN the Cu vacancy on (10-10) forms for under 0.15 eV, so in equilibrium this face wouldn't stay as it was cut."]}, "run_times": ["r²SCAN relaxation of the crystal, and its stresses in each functional, in the DFT code (5 atoms): 95 s on 16 vCPUs (AMD EPYC).", "r²SCAN relaxation of the clean face in the DFT code (14 atoms): 13 s on 16 vCPUs (AMD EPYC).", "r²SCAN relaxation, 2 runs (83 to 84 atoms): 8 to 12 s each on one H100.", "r²SCAN single point, with a search for lower electronic states, in the DFT code, 9 runs (83 to 84 atoms): 19 to 32 s each on one H100.", "PBEsol single point, with a search for lower electronic states, in the DFT code, 9 runs (83 to 84 atoms): 13 to 22 s each on one H100.", "RPBE single point, with a search for lower electronic states, in the DFT code, 9 runs (83 to 84 atoms): 13 to 17 s each on one H100.", "r²SCAN vibrations in the DFT code (84 atoms): 51 s on one H100.", "search for forms and paths on a learned potential, 2 runs (83 atoms): 652 to 782 s each on 16 vCPUs (AMD EPYC, Intel Xeon).", "r²SCAN single points on proposed structures in the DFT code, 4 runs (83 atoms): 10 to 31 s each on one H100.", "r²SCAN relaxation, 4 runs (83 atoms): 47 to 77 s each on 16 vCPUs (AMD EPYC, Intel Xeon).", "r²SCAN climbing-image elastic band in the DFT code, 2 runs (83 atoms): 19 to 44 s each on one H100.", "r²SCAN climbing-image elastic band in the DFT code, 2 runs (83 atoms): 502 to 861 s each on 16 vCPUs (AMD EPYC, Intel Xeon).", "r²SCAN vibrations, for some of the atoms, in the DFT code, 16 runs (83 atoms): 98 to 137 s each on one H100."]}